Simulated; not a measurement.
{"formula": "Rb2Tl2PbBr6", "space_group": "C2/m", "property": "spin–orbit splittings at the band edges", "method": {"name": "r²SCAN with spin–orbit coupling", "program": "dft", "known_error": "In our tests on 11 semiconductors with no atom heavier than tellurium, r²SCAN's split-off energies were typically 5% under the measured ones (in Carrier and Wei, arXiv:cond-mat/0403409), while its gaps are usually too narrow, and its spin splittings have had only one test against measurement (Sakano et al., arXiv:1205.3005)."}, "notes": ["The bands, and so the gap, were made self-consistent with spin–orbit coupling, with no atom moved.", "The crystal has an inversion, which with time reversal keeps every level twofold, so no band's spins are split.", "Coordinates of k are in the reciprocal axes of the conventional cell.", "The remaining notes are on the crystal's structure and ground state.", "Without spin–orbit coupling, the gap in r²SCAN+rVV10 of a halide of Tl or Pb is typically about 10% too narrow.", "With spin–orbit coupling a gap in r²SCAN+rVV10 is usually too narrow, so it needn't be nearer the real one than the gap without."], "structure": {"cell": {"a": 8.538, "b": 13.814, "c": 7.714, "beta": 110.26}, "sites": [["Rb", "4g", 0, 0.3422, 0], ["Tl", "4h", 0, 0.1807, 0.5], ["Pb", "2a", 0, 0, 0], ["Br", "4i", 0.2057, 0, 0.7475], ["Br", "8j", 0.2293, 0.1547, 0.2367]], "relaxed_in": "r²SCAN+rVV10", "starting_structure": "a calculated one from the Alexandria database"}, "values": {"r²SCAN_gap_without_the_coupling_eV": 3.3, "r²SCAN_gap_with_the_coupling_eV": 2.72, "valence_top_at": "near k = (0, 0.58, 0)", "conduction_bottom_at": "zone-boundary point k = (0, 1, 0)", "valence_spin_splitting_meV": 0, "valence_spin_splitting_coefficient_α_eV_Å": 0, "conduction_spin_splitting_meV": 0, "conduction_spin_splitting_coefficient_α_eV_Å": 0}, "ground_state": {"method": "r²SCAN+rVV10", "program": "dft", "energy_above_hull_meV_per_atom": 48, "magnetic_order": "none"}, "notes_on_the_results": {"notes": ["Without the coupling, neither edge is a threefold level that lies clear of the other bands, so no split-off energy is given."]}, "run_times": {"this_property": ["r²SCAN single point, 2 runs (11 atoms): 6 s (3×3×3 k-mesh) and 12 s (96 k-points) on 4 vCPUs (AMD EPYC).", "r²SCAN single point with band energies (11 atoms, 3×3×3 k-mesh, bands at 66 k-points): 10 s on 16 vCPUs (AMD EPYC).", "r²SCAN single point with band energies (11 atoms, 3×3×3 k-mesh, bands at 14 k-points): 10 s on 4 vCPUs (AMD EPYC).", "r²SCAN+SOC single point with band energies (11 atoms, 3×3×3 k-mesh, with a search for the band edges over many further k-points): 12 s on 16 vCPUs (Intel Xeon).", "Together these used 7.7 vCPU-minutes."]}}